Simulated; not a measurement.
{"formula": "LiNb3O8", "space_group": "Cmcm", "property": "refractive index and optical absorption", "method": {"name": "r²SCAN by independent particles, moved to HSE06's gap, without excitons, local fields, phonons or spin–orbit coupling", "program": "dft", "known_error": "In our tests on 54 crystals with direct gaps over 1.2 eV, it missed the refractive index measured below the gap by 3% on average, while Abbe numbers were about a quarter too high, and absorption near the edge was often only half the measured."}, "notes": ["The onsets share the error of HSE06's gap. In our tests on 35 oxides of early transition metals to which it gave over 4 eV, HSE06's gap was always wider than the measured one, mostly an edge of absorption, by 1.0 eV on average.", "The remaining notes are on the crystal's structure and ground state.", "In a wide-gap oxide of Ti, V, Nb, Ta, Mo or W, the gap in r²SCAN is typically 0 to 15% below the measured edge of absorption, by our tests."], "values": {"refractive_index_at_long_wavelengths": 1.99, "electronic_permittivity": 3.98, "refractive_index_at_589_nm": 2.05, "refractive_index_at_589_nm_by_polarisation": {"along a": 2.01, "along b": 2.02, "along c": 2.11}, "birefringence_at_long_wavelengths": 0.092, "birefringence_at_589_nm": 0.093, "abbe_number": 26, "onset_of_direct_absorption_at_1_per_μm_eV": 4.39, "onset_above_band_gap_eV": 0.23, "onset_of_direct_absorption_at_10_per_μm_eV": 4.76, "direct_absorption_at_589_nm_per_μm": 0, "efficiency_of_an_ideal_solar_cell_0.5_μm_thick_by_direct_absorption_percent": 0.0}, "structure": {"cell": {"a": 3.804, "b": 20.675, "c": 8.832}, "sites": [["Li", "4c", 0, 0.0139, 0.25], ["Nb", "4c", 0, 0.2596, 0.25], ["Nb", "8f", 0, 0.1274, 0.5562], ["O", "4c", 0, 0.788, 0.25], ["O", "4c", 0, 0.9208, 0.25], ["O", "8f", 0, 0.0645, 0.0746], ["O", "8f", 0, 0.2039, 0.0919], ["O", "8f", 0, 0.3469, 0.0909]], "relaxed_in": "r²SCAN", "starting_structure": "a guess, made by putting other elements into another crystal's structure, and relaxing or resizing it with learned potentials"}, "ground_state": {"method": "r²SCAN", "program": "dft", "energy_above_hull_meV_per_atom": 36, "magnetic_order": "none"}, "notes_on_the_results": {"notes": ["Every transition is moved up by 1.02 eV, which makes the least direct gap 4.20 eV, as in HSE06. The band gap in HSE06 is 4.15 eV, and without phonons nothing is absorbed between the two.", "The transition across r²SCAN's least direct gap, at Γ, is forbidden or nearly so: its Kane energy 2|p|²/m is under 0.01 eV. The first transition at that point whose mean Kane energy is 1 eV or more lies 0.57 eV higher.", "Some polarisation reaches 1 per μm at 4.29 eV, and at 4.65 eV all of them do, a spread of 0.36 eV. By axis, it is first reached at 4.29 eV along a, 4.65 eV along b and 4.58 eV along c.", "Up to 11 eV, the mean ε₂, smoothed, has peaks of 6.0 at 7.2 eV and 5.0 at 10.2 eV.", "The remaining notes are on the crystal's structure and ground state.", "The crystal lies 36 meV per atom above another structure of this formula, a measured one (COD 9015591) in space group P2_1/c."]}, "run_times": {"this_property": ["HSE06 single point with band energies (24 atoms, 36 k-points, bands at 3 k-points): 40 s on 16 vCPUs (AMD EPYC).", "r²SCAN single point with independent-particle optics, 2 runs (24 atoms, 60 k-points): 25 s (1 k-point for the optics, 69 empty bands) and 12 min (104 empty bands) on 4 vCPUs (AMD EPYC).", "Together these used 60 vCPU-minutes."]}}